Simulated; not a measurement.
{"formula": "Sc6Si2Se3S", "space_group": "C2/m", "property": "Bader charges", "method": {"name": "r²SCAN, with Bader's analysis of the density", "program": "our DFT code", "known_error": "In our tests on over 100 crystals, our DFT code's and VASP's mean charges of an element differed by 0.01 e in the median, and by about 0.3 e at most, in perchlorates, where our DFT code's match a calculation with all the electrons."}, "notes": ["A Bader charge is not an oxidation state: in a salt it's usually smaller, and in an alloy it also counts how the atoms share the space.", "Our own script averages the atoms' charges, and gives any maximum of the density on a bond between two like atoms of a non-metal or metalloid to those atoms.", "Electrons between the atoms, as in an electride, count as an atom's unless the density has a maximum there."], "structure": {"cell": {"a": 16.817, "b": 3.819, "c": 7.739, "beta": 104.11}, "sites": [["Sc", "4i", 0.1639, 0, 0.5959], ["Sc", "4i", 0.1688, 0, 0.0761], ["Sc", "4i", 0.4929, 0, 0.257], ["Si", "4i", 0.333, 0, 0.1664], ["Se", "2a", 0, 0, 0], ["Se", "4i", 0.3358, 0, 0.6639], ["S", "2c", 0, 0, 0.5]], "relaxed_in": "r²SCAN", "starting_structure": "a calculated one from the Alexandria database"}, "values": {"mean_charges_e": {"Sc": 1.62, "Si": -1.93, "Se": -1.43, "S": -1.56}, "mean_basin_volumes_Å3": {"Sc": 11.3, "Si": 29.5, "Se": 29.4, "S": 26.1}}, "ground_state": {"method": "r²SCAN", "program": "our DFT code", "energy_above_hull_meV_per_atom": 19, "magnetic_order": "none"}, "run_times": {"this_property": ["Our DFT code, r²SCAN single point with Bader charges (12 atoms, 450 k-points): 18 s on 16 vCPUs (AMD EPYC)."]}}